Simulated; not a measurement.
{"material": "I4/mcm CuAl₂(110) on P6₂22 TaGe₂(0001)", "family": "joints between two conductors", "design": {"substrate": "TaGe2", "film": "CuAl2", "fit": 1}, "method": "One abrupt interface between two stoichiometric slabs in vacuum, at 0 K, with the film strained to the substrate. Indices are on the axes of each space group's standard setting. Each crystal was relaxed beforehand in r²SCAN+rVV10 in VASP. The learned potential PET-MAD ranked its faces and endings, and with D3 chose the arrangement, and but for magnetic metals and some other magnets set the film's thinning and inner displacements and each slab's far face, which DFT holds as they are. r²SCAN+rVV10 in our DFT code (PAW, 480 eV, dipole correction) relaxed up to 6 Å on each side of the interface, and the same atoms of each slab alone, for up to three pairs of endings. The values are those of the pair with the highest work of separation less the cost of its two cuts, which is the potential's less what the bare slabs gain in DFT.", "check_against_measurements": {"summary": "The works were compared with published values for 30 pairs. The 6 pairs of solid elements, whose values rest on estimated surface energies, were 0.27 J/m² off (root mean square), but the 24 of a metal on a carbide, nitride or boride, mostly measured as liquid drops and then raised by 28% (the median by which the solid metals' calculated surface energies exceed their liquids' measured surface tensions), were 1.3 J/m² too high on average, and their differences hardly beat predicting none (1.15 against 1.26 J/m²). The work functions of 41 faces, nearly all of elements, were 0.31 eV off, and 0.11 eV too low on average. Works between other compounds, and the distance, are unchecked. About a fifth of the library was added after this comparison: most of its magnets, ordered alloys and semimetals, every crystal of over 24 atoms, and those with Pr, Nd or a noble gas.", "properties": {"work of separation": {"bar": "missed, with an error in a change of 1.18 J/m², against a bar of 0.45 and 1.44 for predicting no change", "least_change_taken_as_resolved": "1.45 J/m²"}, "contact potential": {"bar": "missed, with an error in a change of 0.41 eV, against a bar of 0.30 and 0.82 for predicting no change", "least_change_taken_as_resolved": "0.45 eV"}}}, "warnings": ["Nothing tests how far the two crystals would react in time, or whether this interface could be grown. Other faces, endings or oxygen contents can give very different values."], "substrate": {"formula": "TaGe2", "space_group": "P6_222", "lattice_lengths_A": [4.948, 4.948, 6.731], "face": "(0001)", "cells_in_the_ending": 1, "outer_planes_before_relaxing": "TaGe₂, TaGe₂ at 2.2 Å", "on_the_relaxed_bare_face": "each element's outermost atom lies at a depth of 0.0 Å for Ge and 0.4 Å for Ta", "bare_work_function_eV": 4.52}, "film": {"formula": "CuAl2", "space_group": "I4/mcm", "lattice_lengths_A": [5.99, 5.99, 4.791], "face": "(110)", "cells_in_the_ending": 1, "outer_planes_before_relaxing": "Al₂, Al at 1.3 Å, Cu₂ at 2.1 Å, Al at 2.9 Å", "on_the_relaxed_bare_face": "each element's outermost atom lies at a depth of 0.0 Å for Al and 2.1 Å for Cu", "note": "The lattice lengths are the unstrained crystal's, and the bare levels the strained film's.", "bare_work_function_eV": 4.59}, "fit": "1 cell of CuAl₂(110) on 1 of TaGe₂(0001), with [001] along [11-20], in 21.2 Å² and 36 atoms; the film is strained by +3.3% and +1.2% in the plane and −1.7% along its normal", "values": {"work_of_separation_J_per_m2": 2.87, "shortest_distance_across_A": 2.64, "contact_potential_eV": 0.07}, "standard_errors": {}, "definitions": {"work_of_separation_J_per_m2": "The energy to part the interface into two relaxed slabs, with the film still strained.", "shortest_distance_across_A": "The shortest distance between an atom of the substrate and one of the film.", "contact_potential_eV": "The film's work function less the substrate's, on the bare faces that join."}, "search": ["the learned potential PET-MAD, with D3's dispersion, relaxed 48 placings of 2 pairs of endings, and has a work of separation of 2.99 J/m² for this one", "TaGe₂ ends, before relaxing and in one cell of its face, in TaGe₂, TaGe₂ at 2.2 Å", "CuAl₂ ends, before relaxing and in one cell of its face, in Al₂, Al at 1.3 Å, Cu₂ at 2.1 Å, Al at 2.9 Å"], "other_endings": ["in the same DFT with CuAl₂ ending in Al, Cu₂ at 0.8 Å, Al at 1.5 Å, Al₂ at 2.9 Å, which ranks 0.16 J/m² behind: contact potential +0.01 eV and work of separation 2.72 J/m², with a bare work function of 4.52 eV for CuAl₂ and Al–Ge nearest across (its joined cell's furthest atom, of Al, moved 0.48 Å)"], "bonding": "shortest distance across 2.64 Å (Al–Ge, the film's atom first); contacts within 1.17 times their covalent radii and 0.7 Å of both atoms' shortest: Al–Ge 18.9 per nm² at 2.64–2.73 Å, Al–Ta 9.4 per nm² at 2.73 Å", "structure": {"cell_A": [[4.948, 0.0, 0.0], [-2.474, 4.285, 0.0], [0.0, 0.0, 38.4]], "symbols": "Ta Ge Ge Ta Ge Ge Ta Ge Ge Ta Ge Ge Ta Ge Ge Ta Ge Ge Al Cu Cu Al Al Al Al Cu Cu Al Al Al Al Cu Cu Al Al Al", "substrate_atoms": 18, "positions_from_the_learned_potential_A": [[1.24, 2.14, 7.43], [-1.2, 3.58, 7.18], [3.68, 0.72, 7.18], [-1.24, 2.14, 9.52], [1.26, 3.62, 9.52], [1.22, 0.67, 9.52], [0.0, 4.29, 11.75], [2.47, 2.88, 11.75], [0.0, 1.4, 11.75], [1.24, 2.14, 13.98], [-1.25, 3.59, 13.99], [3.72, 0.7, 13.99], [3.71, 2.14, 16.23], [1.29, 3.56, 16.21], [1.18, 0.73, 16.23], [-0.0, 4.28, 18.35], [2.48, 2.91, 18.54], [-0.04, 1.38, 18.56], [1.86, 0.04, 31.22], [0.62, 2.18, 30.86], [3.1, 2.18, 30.86], [4.33, 0.04, 30.19], [1.86, 1.43, 28.78], [-0.61, 2.93, 28.78], [4.34, 0.04, 27.44], [3.1, 2.18, 26.73], [0.62, 2.18, 26.73], [1.86, 0.04, 26.01], [-0.61, 1.41, 24.68], [1.86, 2.96, 24.68], [1.87, 0.04, 23.35], [0.63, 2.16, 22.58], [3.1, 2.2, 22.6], [4.31, 0.04, 22.0], [1.87, 1.39, 20.6], [-0.62, 2.96, 20.62]], "relaxed_positions_A": [[1.24, 2.14, 7.43], [-1.2, 3.58, 7.18], [3.68, 0.72, 7.18], [-1.24, 2.14, 9.52], [1.26, 3.62, 9.52], [1.22, 0.67, 9.52], [0.0, 4.29, 11.75], [2.47, 2.88, 11.75], [0.0, 1.4, 11.75], [1.25, 2.14, 13.98], [-1.24, 3.59, 14.01], [3.74, 0.7, 14.0], [3.73, 2.14, 16.25], [1.31, 3.58, 16.23], [1.21, 0.71, 16.25], [0.02, 4.28, 18.37], [2.5, 2.9, 18.58], [-0.01, 1.39, 18.61], [1.78, 0.03, 31.27], [0.55, 2.17, 30.9], [3.02, 2.18, 30.91], [4.26, 0.03, 30.24], [1.79, 1.42, 28.83], [-0.69, 2.92, 28.83], [4.26, 0.03, 27.49], [3.02, 2.18, 26.78], [0.55, 2.18, 26.78], [1.78, 0.03, 26.06], [-0.68, 1.4, 24.73], [1.78, 2.96, 24.73], [1.76, 0.03, 23.41], [0.54, 2.15, 22.63], [3.0, 2.19, 22.65], [4.2, 0.03, 22.06], [1.83, 1.38, 20.62], [-0.68, 2.95, 20.65]], "largest_force_eV_per_A": 0.019}, "run_times": ["structure search with the learned potential PET-MAD and D3 (36 atoms): 88 s on 16 vCPUs (Intel Xeon).", "r²SCAN+rVV10 relaxation of a slab in our DFT code, 5 runs (18 to 36 atoms): 30 to 72 s each on 16 vCPUs (AMD EPYC).", "r²SCAN+rVV10 single point of a slab in our DFT code, 5 runs (18 to 36 atoms): 10 to 50 s each on 16 vCPUs (AMD EPYC, Intel Xeon)."]}